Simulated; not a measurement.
{"formula": "La2Cu3Zn4Ga", "space_group": "P-4m2", "property": "Bader charges", "method": {"name": "r²SCAN, with Bader's analysis of the density", "program": "our DFT code", "known_error": "In our tests on over 100 crystals, our DFT code's and VASP's mean charges of an element differed by 0.01 e in the median, and by about 0.3 e at most, in perchlorates, where our DFT code's match a calculation with all the electrons."}, "notes": ["Sites are numbered by element in the order of the structure's list, and are given only where an element's atoms differ by 0.05 e or more.", "A Bader charge is not an oxidation state: in a salt it's usually smaller, and in an alloy it also counts how the atoms share the space.", "Our own script averages the atoms' charges, and gives any maximum of the density on a bond between two like atoms of a non-metal or metalloid to those atoms.", "Electrons between the atoms, as in an electride, count as an atom's unless the density has a maximum there."], "values": {"mean_charges_e": {"La": 1.51, "Cu": -0.54, "Zn": -0.25, "Ga": -0.39}, "charges_of_unlike_sites_e": {"Cu1": -0.42, "Cu2": -0.6, "Zn1": -0.17, "Zn2": -0.17, "Zn3": -0.34}, "mean_basin_volumes_Å3": {"La": 22.5, "Cu": 17.5, "Zn": 17.1, "Ga": 19.1}}, "structure": {"cell": {"a": 4.304, "c": 9.992}, "sites": [["La", "2g", 0, 0.5, 0.248], ["Cu", "1a", 0, 0, 0], ["Cu", "2g", 0, 0.5, 0.6218], ["Zn", "1c", 0.5, 0.5, 0.5], ["Zn", "1d", 0, 0, 0.5], ["Zn", "2g", 0, 0.5, 0.867], ["Ga", "1b", 0.5, 0.5, 0]], "relaxed_in": "r²SCAN", "starting_structure": "a calculated one from the Alexandria database"}, "ground_state": {"method": "r²SCAN", "program": "our DFT code", "energy_above_hull_meV_per_atom": 72, "magnetic_order": "none"}, "run_times": {"this_property": ["Our DFT code, r²SCAN single point with Bader charges (10 atoms, 486 k-points): 66 s on 4 vCPUs (AMD EPYC)."]}}